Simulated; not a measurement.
{"formula": "V4Co5As5", "space_group": "I-4", "property": "band gap", "method": {"name": "HSE06, without phonons or spin–orbit coupling, but for the values that name the coupling", "program": "dft", "known_error": "In our tests on eight compounds of Cr, Fe, Co or Ni without moments, HSE06's gap was always wider than the measured one, by 0.5 to 2.3 eV, about as much as it lay above plain r²SCAN's."}, "notes": ["Coordinates of k are in the reciprocal axes of the conventional cell."], "structure": {"cell": {"a": 8.567, "c": 5.46}, "sites": [["V", "8g", 0.0986, 0.201, 0.2541], ["Co", "2a", 0, 0, 0], ["Co", "8g", 0.1066, 0.7109, 0.4824], ["As", "2c", 0, 0.5, 0.25], ["As", "8g", 0.0922, 0.2115, 0.7551]], "relaxed_in": "r²SCAN", "starting_structure": "a calculated one from the Open Quantum Materials Database"}, "values": {"band_gap_eV": 1.65, "gap_type": "indirect", "valence_top_at": "zone-boundary point k = (0.5, 0, 0.5)", "conduction_bottom_at": "zone-boundary point k = (0.5, 0.5, 0)", "least_direct_gap_eV": 1.86, "least_direct_gap_at": "zone-boundary point k = (1, 0, 0)", "band_gap_with_spin_orbit_eV": 1.65}, "ground_state": {"method": "r²SCAN", "program": "dft", "energy_above_hull_meV_per_atom": 0, "band_gap_eV": 0.9, "magnetic_order": "none"}, "notes_on_the_results": {"notes": ["Spin–orbit coupling doesn't change the gap in r²SCAN on this structure, and so is taken not to change HSE06's."]}, "run_times": {"this_property": ["HSE06 single point with band energies (14 atoms, 5×5×5 k-mesh, bands at 5 k-points): 2.0 min on 16 vCPUs (AMD EPYC).", "r²SCAN+SOC single point with band energies (14 atoms, 96 k-points, with a search for the band edges over many further k-points): 57 s on 16 vCPUs (AMD EPYC).", "Together these used 47 vCPU-minutes.", "Of these, the runs added for a study of the band edges with spin–orbit coupling (methods run: r²SCAN+SOC) used 15 vCPU-minutes.", "A calculation may also rest on runs that weren't added for it."]}}